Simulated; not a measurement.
{"formula": "Ba2AuSn2", "space_group": "C2/m", "property": "Mössbauer parameters", "of": {"nucleus": "197Au"}, "method": {"name": "r²SCAN", "program": "dft", "known_error": "Those of linear gold(I) were 11 to 38% too small, and those of square-planar gold(III) up to 1.9 mm/s off, most of all where the measured one is near zero."}, "notes": ["Spin–orbit coupling is left out, which can move the gradients at and beside Au and Sn. In our tests it moved some heavy elements' by next to nothing, and Bi's in Bi₂Se₃ by over half.", "The line was fitted to shifts from −1.47 to +2.45 mm/s, so one outside that range may be further off."], "caution": "The crystal's structure or ground state is in some doubt; see the notes after the results.", "structure": {"cell": {"a": 12.777, "b": 4.859, "c": 13.28, "beta": 122.31}, "sites": [["Ba", "4i", 0.0613, 0, 0.3511], ["Ba", "4i", 0.2035, 0, 0.105], ["Au", "4i", 0.25, 0, 0.6898], ["Sn", "4i", 0.3705, 0, 0.4163], ["Sn", "4i", 0.5003, 0, 0.1123]], "relaxed_in": "r²SCAN", "starting_structure": "a guess, made by putting other elements into a known structure and scaling its cell"}, "values": {"sites": {"Au": {"isomer_shift_mm_per_s": null, "quadrupole_splitting_mm_per_s": 4.23, "Vzz_1e21_V_per_m2": 39.6, "asymmetry": 0.21, "Vzz_axis": "at 88° to its shortest bond (to Sn)"}}}, "ground_state": {"method": "r²SCAN", "program": "dft", "energy_above_hull_meV_per_atom": 36, "magnetic_order": "none"}, "notes_on_the_results": {"notes": ["The parameters are for atoms at rest. Velocities are for the γ ray of 77.3 keV. The splitting has the sign of eQVzz, for the ground level's tabulated quadrupole moment Q of +547 mb (Stone, IAEA, INDC(NDS)-0833, 2021).", "At Au the isomer shift comes out as +3.73 mm/s.", "By Löwdin's projections in the DFT code, Au's d orbitals hold 9.67 electrons, and dxy + dx²−y² − (dxz + dyz)/2 − dz² is −0.04, with z along the axis of Vzz. These counts move charge from anions to cations, so they compare only between sites with like neighbours, and to about 0.03 electron. A positive imbalance makes Vzz more positive, but uneven p orbitals, which aren't counted, often outweigh it.", "The isomer shift is against a source in Pt, from the density at the nucleus by a straight line that is fitted to the measured shifts of 12 sites. It misses those by nearly a fifth of their range, so the shift isn't given as a value.", "The remaining notes are on the crystal's structure and ground state.", "The crystal's relaxation moved far from the starting structure."]}, "run_times": {"this_property": ["r²SCAN single point with electric field gradients (10 atoms, 1,200 k-points): 92 s on 16 vCPUs (Intel Xeon).", "r²SCAN single point with electric field gradients on a coarser k-mesh as a check (10 atoms, 540 k-points): 2.2 min on 4 vCPUs (Intel Xeon).", "r²SCAN single point (10 atoms, 288 k-points): 39 s on 16 vCPUs (Intel Xeon).", "Together these used 44 vCPU-minutes."]}}